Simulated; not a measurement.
{"formula": "MnPtSb", "space_group": "F-43m", "property": "surface energy and work function", "of": {"face": "(1 1 1)", "terminations": ["Sb, with Pt at 0.90 Å beneath it as cut", "Mn, with Pt at 0.90 Å beneath it as cut"]}, "method": {"name": "r²SCAN on a slab", "program": "dft", "known_error": "In our r²SCAN tests on four faces of Fe and Ni, work functions were 0.25 to 1.0 eV too low, and Fe's mean surface energy matched measurement; other magnets' are untested."}, "notes": ["The slab was started in the crystal's magnetic order, and no other was tried at the face.", "The surface stress is rough: in our test on one face of a metal, it went from 0.8 to 1.9 N/m with the mesh and the thickness.", "The moments are sizes, for each element's outermost atoms, however deep those lie. Each is within a sphere whose radius is about 0.4 of its atom's shortest bond, so a change in that bond at the face changes the value by that alone.", "The cut breaks 17.9 Mn–Sb (3.11 Å), 6.0 Mn–Pt (2.69 Å) and 6.0 Pt–Sb (2.69 Å) bonds per nm², for the two new faces together.", "The slab's two sides differ, so its energy and stress are their means, and any pair of numbers is in the order of the terminations.", "The slab is bare and stoichiometric. A learned potential (PET-OMat) chose its cut and starting positions, from which r²SCAN relaxed it, with its middle held. A reconstruction may have been missed, and no other thickness was tried.", "The values leave out spin–orbit coupling.", "The remaining notes are on the crystal's structure and ground state.", "r²SCAN can give a metal moments that are too large, or that the real one lacks, and can choose the wrong order.", "r²SCAN's large moments on Mn made several metals' volumes over 5% too large in our tests."], "caution": "The crystal's structure or ground state is in some doubt; see the notes after the results.", "values": {"mean_surface_energy_J_per_m2": 1.11, "work_function_eV": [4.76, 3.51], "mean_tensile_surface_stress_averaged_over_directions_N_per_m": -0.6, "outer_atoms_move_out_from_slab_middle_A": [{"Sb": -0.08}, {"Mn": -0.22}], "moment_within_spheres_of_topmost_atoms_μB": [{"Mn": 4.07}, {"Mn": 4.23}], "their_moment_within_spheres_in_the_crystal_μB": [{"Mn": 4.12}, {"Mn": 4.12}]}, "structure": {"cell": {"a": 6.213}, "sites": [["Mn", "4a", 0, 0, 0], ["Pt", "4c", 0.25, 0.25, 0.25], ["Sb", "4b", 0.5, 0.5, 0.5]], "relaxed_in": "r²SCAN", "starting_structure": "a measured one from the Crystallography Open Database", "slab": {"atoms": 12, "thickness_A": 14.3, "surface_cell": {"a": 4.39, "b": 4.39, "gamma": 120.0}}}, "ground_state": {"method": "r²SCAN", "program": "dft", "energy_above_hull_meV_per_atom": 0, "magnetic_order": "ferromagnetic"}, "notes_on_the_results": {"notes": ["The remaining notes are on the crystal's structure and ground state.", "Learned potentials relaxed some other structures of this formula and put them higher, and DFT didn't calculate them, so one may still be lower."]}, "run_times": {"this_property": ["The learned potential PET-OMat, first guess at the structure, which DFT may not use (3 atoms): 7 s on 4 vCPUs (Intel Xeon).", "The learned potential PET-OMat, screening and relaxations of candidate slabs, 3 runs (at most 96 atoms): from 28 s (1 face) to 59 s (7 faces) on 16 vCPUs, summing to 1.9 min.", "r²SCAN relaxation in a fixed cell, 3 runs (spin-polarised, cell with vacuum): from 24 s (12 atoms, 81 k-points, 4 steps) to 67 s (24 atoms, 36 k-points, 5 steps) on 16 vCPUs (AMD EPYC), summing to 2.5 min.", "r²SCAN single point, 4 runs (spin-polarised): from 22 s (12 atoms, 169 k-points, cell with vacuum) to 54 s (15 atoms, 117 k-points, cell with vacuum) on 16 vCPUs (AMD EPYC), summing to 2.9 min.", "r²SCAN single point, 2 runs (3 atoms, spin-polarised): 86 s (3,211 k-points) and 2.9 min (3,510 k-points) on 4 vCPUs (AMD EPYC).", "Together these used 2.2 vCPU-hours.", "These runs were for 3 cuts of its faces together."]}}